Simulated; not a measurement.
{"formula": "ScZrAl", "space_group": "I4mm", "property": "electric field gradients and quadrupole couplings", "method": {"name": "r²SCAN", "program": "dft", "known_error": "In our tests on 74 crystals, 83 quadrupole couplings of various elements lay typically 10% from the measured ones, and within 25% four times in five, though small ones can be far off."}, "notes": ["The gradients are for atoms at rest. Vzz is the tensor's principal value of largest size. A coupling is the size of eQVzz/h, for the isotope's tabulated quadrupole moment Q (Stone, IAEA, INDC(NDS)-0833, 2021)."], "caution": "Some of these results are doubtful; see the notes after them.", "structure": {"cell": {"a": 3.188, "c": 12.377}, "sites": [["Sc", "2a", 0, 0, 0], ["Zr", "2a", 0, 0, 0.3171], ["Al", "2a", 0, 0, 0.6603]], "relaxed_in": "r²SCAN", "starting_structure": "a calculated one from the Alexandria database"}, "values": {"sites": {"Sc": {"Vzz_1e21_V_per_m2": -0.55, "asymmetry": 0.0, "isotope": "45Sc", "quadrupole_coupling_size_MHz": 2.94, "highest_NQR_line_MHz": 0.629}, "Zr": {"Vzz_1e21_V_per_m2": 2.86, "asymmetry": 0.0, "isotope": "91Zr", "quadrupole_coupling_size_MHz": 12.2, "highest_NQR_line_MHz": 3.65}, "Al": {"Vzz_1e21_V_per_m2": -1.83, "asymmetry": 0.0, "Vzz_axis": "along c", "isotope": "27Al", "quadrupole_coupling_size_MHz": 6.48, "highest_NQR_line_MHz": 1.94}}}, "ground_state": {"method": "r²SCAN", "program": "dft", "energy_above_hull_meV_per_atom": 81, "magnetic_order": "none"}, "notes_on_the_results": {"notes": ["By Löwdin's projections, Al's p orbital along the axis of Vzz holds 0.97 electrons, and the two across it 0.77 each on average. These counts move charge from anions to cations, so they compare only between sites with like neighbours, and to about 0.03 electron. In our tests an imbalance of under 0.2 electron followed the gradient poorly.", "At Sc and Zr, a coarser mesh of k-points may change the gradient by up to a quarter, or by 0.04 × 10²¹ V/m² where it is small."]}, "run_times": {"this_property": ["r²SCAN single point with electric field gradients (3 atoms, 18,000 k-points): 16 s on 16 vCPUs (AMD EPYC).", "r²SCAN single point with electric field gradients (3 atoms, 6,561 k-points): 21 s on 4 vCPUs (AMD EPYC).", "r²SCAN single point (3 atoms, 3,456 k-points): 19 s on 4 vCPUs (AMD EPYC).", "Together these used 6.9 vCPU-minutes."]}}